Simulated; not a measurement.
{"formula": "Rb2(C6HO4Cl2)2(C6H2O4Cl2)·6H2O", "space_group": "P-1", "property": "point defect", "of": {"defect": "N on O's site", "site": ["O", "2i", 0.1125, 0.3716, 0.5447]}, "method": {"name": "HSE06 supercell at one k-point, with the atoms held where r²SCAN+rVV10 left them after a search in PBEsol, and corrected for its size", "program": "VASP 6.6.1, with our DFT code for the band gap and the permittivities, and pydefect 0.10.1 for the correction"}, "notes": ["Only the nearest neighbours are listed, so longer bonds may be left out.", "The remaining notes are on the crystal's structure and ground state.", "The gap in r²SCAN+rVV10 is typically 20 to 30% too narrow, by our tests."], "caution": "Some of these results are doubtful; see the notes after them.", "values": {"host_band_gap_eV": 2.03, "stable_charges": [0, -1], "further_charges_may_be_stable": true, "transition_levels": [{"charges": "0/-1", "above_valence_band_eV": null, "below_conduction_band_eV": null}]}, "structure": {"cell": {"a": 9.085, "b": 9.1, "c": 9.418, "alpha": 93.26, "beta": 97.67, "gamma": 117.9}, "sites": [["Rb", "2i", 0.1701, 0.2611, 0.0512], ["H", "2i", -0.0067, 0.3363, 0.5475], ["H", "2i", 0.0455, 0.9397, 0.7001], ["H", "2i", 0.0871, 0.2219, 0.4119], ["H", "2i", 0.162, 0.4857, 0.5195], ["H", "2i", 0.144, 0.0445, 0.3989], ["H", "2i", 0.2314, 0.4001, 0.7164], ["H", "2i", 0.3674, 0.5553, 0.8281], ["H", "2i", 0.433, 0.3697, 0.804], ["C", "2i", 0.3122, 0.7909, 0.1621], ["C", "2i", 0.312, 0.9444, 0.1365], ["C", "2i", 0.3334, 0.9862, 0.4679], ["C", "2i", 0.3564, 0.8362, 0.4933], ["C", "2i", 0.3688, 0.9141, 0.8174], ["C", "2i", 0.3713, 0.0689, 0.804], ["C", "2i", 0.4578, 0.7773, 0.1804], ["C", "2i", 0.4743, 0.1406, 0.4757], ["C", "2i", 0.4843, 0.1021, 0.1468], ["O", "2i", 0.0765, 0.1343, 0.3374], ["O", "2i", 0.1125, 0.3716, 0.5447], ["O", "2i", 0.1769, 0.952, 0.4414], ["O", "2i", 0.1826, 0.9565, 0.1061], ["O", "2i", 0.2282, 0.6986, 0.4847], ["O", "2i", 0.2446, 0.0901, 0.7807], ["O", "2i", 0.3087, 0.432, 0.8102], ["O", "2i", 0.4521, 0.6328, 0.1877], ["O", "2i", 0.4818, 0.2336, 0.1216], ["Cl", "2i", 0.1192, 0.6162, 0.1529], ["Cl", "2i", 0.1755, 0.7351, 0.7981], ["Cl", "2i", 0.4555, 0.3169, 0.4522]], "relaxed_in": "r²SCAN+rVV10", "starting_structure": "a measured one from the Crystallography Open Database"}, "ground_state": {"method": "r²SCAN+rVV10", "program": "our DFT code", "energy_above_hull_meV_per_atom": 216, "magnetic_order": "none"}, "notes_on_the_results": {"notes": ["Charges from +1 to −1 were calculated, in a supercell of 120 atoms whose images lie 9.4 Å apart. There, at one mean-value k-point, away from Γ, VASP relaxed ten defect structures with PBEsol, and then, with r²SCAN+rVV10, the best at each charge that the defect held. A relaxation stops, often at its first step in the second functional, once it is predicted to gain under 4 meV more in the first or 8 meV in the second, and that gain is counted. One that runs out of steps may have up to 50 meV left. The size correction (after Kumagai and Oba) uses a static permittivity of 5.1 to 8.7 by axis. Of two sites it is on the one that is lowest at a charge of −1, by 0.65 eV in PBEsol. Its other charges were started only there, and on another site its levels may differ. Of the nine sites that O has, only three were calculated.", "VASP then ran HSE06 on two of the defect's structures and on the perfect cell, with the atoms held. Those are the states that were stable in r²SCAN or might become so, and the hybrid hasn't tested any other charge. The valence-band top is the perfect cell's highest level, moved by r²SCAN's step from its k-point to the true top, and the gap of 2.0 eV is HSE06's by our DFT code.", "As the Fermi level rises through the gap, the defect's charge goes from 0 to −1. (0/−1) isn't settled: at a charge of 0, the search for a trapped hole found only one that has at most a quarter of its orbital on any one atom, and whose depth this method can't give. Such a carrier can still be a small polaron that one atom shares with its neighbours. By r²SCAN or r²SCAN+rVV10, with the self-interaction taken out, most that we examined had over two thirds of their orbital on seven atoms. It isn't known whether the defect can turn positive.", "Counting from the valence-band top, the study from r²SCAN+rVV10's energies, in the same gap, has (0/−1) not settled.", "At a charge of −1, it has 4 H at 1.04 Å, where O had 2 H at 0.98 Å, and 3 H atoms have moved 0.6 to 0.7 Å off their sites.", "In HSE06 some of the charge is in a band at a charge of 0, so that state is left out.", "It didn't settle on every site, so a lower one may have been missed.", "These further numbers aren't settled. A state at a charge of 0 isn't counted, since some of the charge is in a band. If it is counted, then by HSE06's own states, at 0 and −1, (0/−1) lies 1.44 eV inside the valence band. The energy of a hole in a wide orbital depends on the cell. At its one k-point, the perfect crystal's highest filled level lies 0.04 eV below the valence-band top, and the hole gains up to 0.10 eV by exchange with itself.", "The remaining notes are on the crystal's structure and ground state.", "Its volume ends 7% smaller than in the measured structure from which it began.", "The crystal's strongest bonds, judged by their lengths, formed layers before its relaxation, and now form a three-dimensional network."], "on_the_method": {"known_error": "Only two deep acceptors' levels were checked, which were 0.06 and 0.13 eV deeper than measured."}}, "run_times": {"this_property": ["Our DFT code, r²SCAN single point, 2 runs (60 atoms): 12 s (18 k-points) and 28 s (60 k-points) on 16 vCPUs (AMD EPYC).", "Our DFT code, r²SCAN single point with band energies, 3 runs (60 atoms): from 18 s (18 k-points, bands at 22 k-points) to 38 s (18 k-points, bands at 96 k-points) on 16 vCPUs, summing to 77 s.", "Our DFT code, HSE06 single point with band energies (60 atoms, 18 k-points, bands at 1 k-point): 6.0 min on 32 vCPUs (AMD EPYC).", "Our DFT code, r²SCAN DFPT Γ-point phonons, permittivity and Born charges with their ground state (60 atoms, 48 k-points, further k-points of its own for the field's response): 13 min on 16 vCPUs (AMD EPYC).", "pydefect, finite-size charge corrections, 33 runs: 2 to 13 s each on 4 vCPUs (AMD EPYC), summing to 4.2 min.", "Its runs, timed or not, include those on the perfect crystal, and the semilocal search for the defect's structures."]}}